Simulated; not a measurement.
{"formula": "Sr4F9", "space_group": "I4/mmm", "property": "Bader charges", "method": {"name": "r²SCAN, with Bader's analysis of the density", "program": "our DFT code", "known_error": "In our tests on over 100 crystals, our DFT code's and VASP's mean charges of an element differed by 0.01 e in the median, and by about 0.3 e at most, in perchlorates, where our DFT code's match a calculation with all the electrons."}, "notes": ["Sites are numbered by element in the order of the structure's list, and are given only where an element's atoms differ by 0.05 e or more.", "A range is over the atoms of one site, which the magnetic order or its distortion makes unlike.", "A Bader charge is not an oxidation state: in a salt it's usually smaller, and in an alloy it also counts how the atoms share the space.", "Our own script averages the atoms' charges, and gives any maximum of the density on a bond between two like atoms of a non-metal or metalloid to those atoms.", "The remaining notes are on the crystal's structure and ground state.", "Where the moments lie on non-metals, the gap in r²SCAN can be far narrower than a hybrid functional's.", "r²SCAN can choose the wrong magnetic order, or give one to a crystal that really has none."], "caution": "The crystal's structure or ground state is in some doubt; see the notes after the results.", "values": {"mean_charges_e": {"Sr": 1.73, "F": -0.77}, "charges_of_unlike_sites_e": {"F1": -0.38, "F2": {"from": -0.85, "to": -0.78}}, "mean_basin_volumes_Å3": {"Sr": 16.0, "F": 14.6}}, "structure": {"cell": {"a": 5.844, "c": 11.56}, "sites": [["Sr", "4c", 0, 0.5, 0], ["Sr", "4e", 0, 0, 0.2415], ["F", "2a", 0, 0, 0], ["F", "16m", 0.2417, 0.2417, 0.3731]], "relaxed_in": "r²SCAN", "starting_structure": "a calculated one, made by putting other elements into a structure from the Materials Project or the Crystallography Open Database and relaxing it with the learned potential PET-OMat"}, "ground_state": {"method": "r²SCAN", "program": "our DFT code", "energy_above_hull_meV_per_atom": 40, "magnetic_order": "ferromagnetic", "kind_of_order_is_decided_in_this_method": false}, "notes_on_the_results": {"notes": ["The remaining notes are on the crystal's structure and ground state.", "A distortion to a lower symmetry strains the crystal by up to 1.7% and shifts atoms by up to 0.06 Å, which is averaged out in the structure that is given."]}, "run_times": {"this_property": ["Our DFT code, r²SCAN single point with Bader charges (26 atoms, 128 k-points, spin-polarised): 43 s on 16 vCPUs (AMD EPYC)."]}}